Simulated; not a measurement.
{"what": "Modifying a surface, as before an etch: added H, on bare Si(111), with adatoms and rest atoms (2×2)", "coverage": "6 H atoms in the cell, which is 3.9 per nm², or 1/2 for each (1×1) cell of the unreconstructed face", "series": "The coverage changes, through 2, 4, 6, 8, 12, 16, 18 and 24 in the cell.", "method": "Plane-wave PAW DFT in our DFT code, with a smooth cutoff centred on 570 eV, a Γ-centred 3×3 mesh, a dipole correction, and Gaussian smearing of 0.02 eV, extrapolated to zero. Slabs and gases were relaxed in r²SCAN+rVV10. RPBE, rev-vdW-DF2 and HSE06 are single points on the r²SCAN+rVV10 structures and lattice, and of those only rev-vdW-DF2 has dispersion. The cell keeps the untreated lattice, so a modified layer can be strained. Energies have no zero-point, thermal or spin–orbit terms, and none is a barrier. Each slab's energy had a search for lower electronic states, spin-polarised ones included (a lighter one in HSE06). Each gas is the lowest of a few shapes, in each functional's own lowest spin, which needn't be the measured ground state.", "starting_surface": "H₁₂Si₇₅, over 153.5 Å². The slab was cut from the bulk crystal, with 3 bilayers, adatoms on T4 sites and an H-capped back. The lowest bilayer and its H are held. The (2×2) pattern is a model of the real face's larger 7×7 reconstruction.", "search": "Basin hopping with short anneals, on the learned potentials PET-MAD-XS and PET-MAD-S (1.6), which have no spin, tried 6,063 structures, with the added atoms on the surface, in its bonds and beneath it. From the lowest, 200 more were tried on another learned potential. The lowest structures with other added elements were also tried here, first on a learned potential. The structure shown was missed by this coverage's own search, and made from the lowest with another element in the added one's place. The surface's own atoms could move, but none was added or lost. A structure didn't count if a molecule had come off (but for a hydride that hydrogen bonds hold), if two like added atoms had bonded, if one lay among the held atoms, or if it stood over 6 Å above the starting top. DFT calculated 18 of them and relaxed 8, with PET-MAD-S choosing the optimiser's steps. The lowest in this cell needn't be the real surface's form, nor one that it can reach.", "known_errors": "This kind's check against measurements passed for structures, and missed for energies and levels. In r²SCAN+rVV10, 25 bond lengths of adatoms on metals, Si and Ge were off by a mean 1.3% (0.03 Å), and the commonest site was right in all 30 layers, though for I on Ni(100) the lowest structure was a rebuilt one, and not the measured overlayer. It overbound H, O, Cl and I on metals by a mean 12% of the bond to the free atom (0.41 eV in 14 cases, against a mark of 8%), and by 28% in the four with a halogen. On those 14, rev-vdW-DF2 erred by 12% and RPBE by 5%. They take the lowest calculated coverage, which can be below the measured one. In r²SCAN+rVV10, eight changes of a work function, ionisation energy or electron affinity were off by a mean 38% (0.51 eV, against a mark of 25%), and 11 of 12 measured signs were right. The largest error was 87% (2.6 eV), for O on diamond, where the search found a rebuilt layer that the real surface needn't have. No binding energy was checked on a semiconductor. Against nine measured enthalpies of reactions among main-group gases, the bare electronic energies were off by a mean 2% (0.16 eV) in r²SCAN+rVV10, 8% in RPBE, 5% in rev-vdW-DF2 and 2% in HSE06. Against four of tungsten's fluorides, which also lack spin–orbit coupling, r²SCAN+rVV10 overbound by a mean 7% (0.9 eV). Removal energies haven't been checked against measurements, and aren't etch rates. They can jump by several eV between coverages, with how well the hole heals. Of about 1,600 whose remaining atoms another calculation also reached, a fifth were over 10% lower with the rest in its lowest known form. RPBE's removal energies can be far below the others'. In one test each on Si, TiN and HfO₂, relaxing the slabs in RPBE at its own volume raised them by 1, 5 and 19% (up to 0.65 eV), which closed under a fifth of that difference. A second search, twice as hard and from another seed, ended over 0.05 eV a cell above or below the first in 3 of 78 plain overlayers, and in 33 of 76 rebuilt layers. Those 33 differed by a median 3% of the mean reaction energy (0.04 eV), and four by over 10%. On the same structures and one k-point, VASP differed from our DFT code by a mean 0.7% in both 173 reaction energies (0.01 eV) and 100 removal energies (0.03 eV). Lower structures can still have been missed. A rebuilt layer's shift of levels depends on the structure that its search ended in, which all the methods share. In 76 such layers a second search moved it by a mean 22% (0.24 eV) in r²SCAN+rVV10, and by up to 2 eV, with a change of sign. It moved 78 plain overlayers' shifts by a mean 4%, and seven of those by 0.05 to 0.5 eV.", "lowest_structure_in_r²SCAN+rVV10": "Back bonds broken in the cell: 6. Added atoms that lie beneath a neighbour: 0. Atoms other than H, N, O, S and halogens that lie over 1.2 Å from the starting places that they best match: 2 Si (up to 3.8 Å). New bonds among the surface's own atoms: 4 Si–Si.", "reaction_energies_eV (negative is downhill)": [{"reaction": "1/2 H₂(g) → H(surface)", "mean_from_the_starting_surface": {"r²SCAN+rVV10": -0.97, "RPBE": -0.81, "rev-vdW-DF2": -0.84, "HSE06": -1.06}, "methods_on_its_sign": "they agree", "mean_from_4_to_6_in_the_cell": {"r²SCAN+rVV10": -0.83, "RPBE": -0.72, "rev-vdW-DF2": -0.75, "HSE06": -0.92}}, {"reaction": "H(g) → H(surface)", "mean_from_the_starting_surface": {"r²SCAN+rVV10": -3.31, "RPBE": -3.1, "rev-vdW-DF2": -3.27, "HSE06": -3.32}, "methods_on_its_sign": "they agree"}], "taking_off_an_atom": {"about": "The energy to take one atom of the surface into the gas, alone or with ligands from within 5 Å. PET-MAD-S ranked up to 12 unlike atoms that have enough within that reach, mostly with only their own and the nearest others, and DFT relaxed what the easiest of those left behind. That had no further search, so each value is an upper bound on its reaction's energy in this cell. A lone atom was taken from a modified site. Bonds and moves are net changes, since a like atom can drop into the hole. Only these products were tried.", "from_this_surface": [{"leaves_as": "SiH(g)", "its_unpaired_electrons_in_r²SCAN+rVV10": 1, "energy_eV": {"r²SCAN+rVV10": 5.14, "RPBE": 4.79, "rev-vdW-DF2": 5.1, "HSE06": 5.07}, "methods_on_the_sign": "they agree", "bonds_cut": {"Si–Si": 3}, "its_ligands": "It had 1 of its 1 ligand already.", "atoms_tried": 7, "largest_move_of_the_rest_Å": 0.51}, {"leaves_as": "SiH₂(g)", "its_unpaired_electrons_in_r²SCAN+rVV10": 0, "energy_eV": {"r²SCAN+rVV10": 5.3, "RPBE": 4.89, "rev-vdW-DF2": 5.23, "HSE06": 5.25}, "methods_on_the_sign": "they agree", "bonds_cut": {"Si–Si": 3, "Si–H": 1}, "its_ligands": "It had 1 of its 2 ligands, and took 1 from other atoms.", "atoms_tried": 6, "largest_move_of_the_rest_Å": 0.51}], "from_the_starting_surface": [{"leaves_as": "Si(g)", "its_unpaired_electrons_in_r²SCAN+rVV10": 2, "energy_eV": {"r²SCAN+rVV10": 5.23, "RPBE": 4.85, "rev-vdW-DF2": 5.2, "HSE06": 5.11}, "methods_on_the_sign": "they agree", "bonds_cut": {"Si–Si": 4}, "atoms_tried": 5, "largest_move_of_the_rest_Å": 0.53}]}, "the_modified_layer": {"about": "All in r²SCAN+rVV10, as means over each group. For the surface's own atoms, two numbers are the values before and after the modification. Bonds are judged by distance. A back bond joins two of the starting surface's atoms, other than H and terminal groups, and counts as broken once it's 25% longer or another atom has gone into it. ICOHP (more negative for a stronger covalent bond, and not a bond energy) and the bond order ICOBI come from our DFT code's own, still provisional projection, and compare only between bonds of the same elements. Bader's charges are left out where their basins are in doubt. Löwdin's depend on the projection, and show only trends.", "added_atoms": [{"atoms": "6 H, bonded to 1 Si", "height_over_those_Å": 1.5, "Bader_charge_e": -0.67, "Löwdin_charge_e": -0.05, "H–Si": {"length_Å": 1.497, "ICOHP_eV": -6.01, "ICOBI": 0.91}}], "lowest_and_highest_added_atom_over_the_starting_top_Å": [0.39, 1.75], "mean_distance_to_the_nearest_like_added_atom_Å": {"H": 4.23}, "the_surface's_atoms": [{"atoms": "6 Si, bonded to 1 H of the added atoms", "rise_Å": 0.12, "Bader_charge_e": [0.08, 0.72], "change_of_Löwdin_charge_e": 0.13, "back_bonds_an_atom": {"before": 3.8, "kept": 2.5, "broken": 1.3, "new": {"Si": 0.7}}, "kept_back_bonds": {"to": "Si", "length_Å": [2.413, 2.413], "ICOHP_eV": [-4.73, -4.86], "ICOBI": [0.856, 0.868]}}], "broken_back_bonds_in_the_cell": 6}, "levels_eV": {"about": "The edges are the highest filled and lowest empty levels on the mesh, from the vacuum over the top face. The whole slab's are often states of its untreated back, so the upper half's take only levels with a third or more of their weight above about the starting slab's middle, and can jump by 1 eV or more as a level crosses that share. They are a thin slab's, which may be surface states, and aren't the bulk's ionisation energy or electron affinity.", "edges": {"r²SCAN+rVV10": {"before": {"whole_slab": [-5.07, -4.35], "upper_half": [-5.07, -4.35]}, "after": {"whole_slab": [-4.76, -3.56], "upper_half": [-4.76, -3.56]}}, "HSE06": {"before": {"whole_slab": [-5.21, -4.15], "upper_half": [-5.21, -4.15]}, "after": {"whole_slab": [-4.97, -3.37], "upper_half": [-4.97, -3.37]}}}, "rise_of_the_vacuum_level_over_the_held_atoms'_potential": {"r²SCAN+rVV10": -0.43, "RPBE": -0.36, "rev-vdW-DF2": -0.36, "HSE06": -0.38}}, "other_structures": {"others_that_r²SCAN+rVV10_relaxed_to_within_0.01_to_0.2_eV_a_cell": 0, "some_with_other_sites_or_bonds (which needn't be the next lowest)": [{"r²SCAN+rVV10_energy_above_this_one_eV_a_cell": 0.49, "added_atoms": "6 H bonded to 1 Si. Broken bonds of the surface's own: 0."}, {"r²SCAN+rVV10_energy_above_this_one_eV_a_cell": 0.74, "added_atoms": "6 H bonded to 1 Si. Broken bonds of the surface's own: 5. New ones: 3."}]}, "structure": {"about": "Relaxed in r²SCAN+rVV10, in Cartesian Å, and without its 60 deepest atoms.", "cell": [[13.315, 0.0, 0.0], [-6.657, 11.531, 0.0], [0.0, 0.0, 29.0]], "added": ["H 1.12 1.94 13.48", "H 7.78 1.90 13.48", "H -2.24 7.69 13.48", "H 5.52 5.82 12.12", "H 5.52 9.55 12.12", "H 2.29 7.69 12.12"], "others": ["Si 1.12 1.94 11.98", "Si 7.78 1.90 11.98", "Si -2.24 7.69 11.98", "Si 5.55 5.77 10.62", "Si 5.55 9.61 10.62", "Si 2.22 7.69 10.62", "Si 2.11 3.65 10.56", "Si 8.77 0.19 10.56", "Si -4.21 7.69 10.56", "Si -0.85 1.96 10.56", "Si 5.81 1.88 10.56", "Si -1.28 9.40 10.56", "Si -1.28 5.97 10.56", "Si 2.12 0.25 10.56", "Si 8.78 3.60 10.56", "Si 4.44 0.00 9.99", "Si -2.22 3.84 9.99", "Si 1.04 9.63 9.94", "Si 7.82 5.71 9.94", "Si -5.49 9.66 9.94", "Si 11.11 0.08 9.94", "Si 1.04 5.74 9.94", "Si 4.46 3.77 9.94", "Si 4.44 7.69 9.81", "Si 1.12 1.94 9.29", "Si 7.78 1.90 9.29", "Si -2.24 7.69 9.29"]}, "run_times": ["r²SCAN+rVV10 relaxation of the starting surface in our DFT code, with other functionals' single points (87 atoms): 509 s on 16 vCPUs (AMD EPYC).", "r²SCAN+rVV10 relaxations of a gas in our DFT code, with other functionals' single points, 5 runs (1 to 3 atoms): 29 to 682 s each on 8 vCPUs (AMD EPYC).", "r²SCAN+rVV10 relaxations with the treatment undone, in our DFT code (87 atoms): 296 s on 16 vCPUs (AMD EPYC 9755).", "r²SCAN+rVV10 relaxations of the surfaces that products leave behind, in our DFT code, with other functionals' single points, 2 runs (86 to 90 atoms): 1,273 to 7,791 s each on 16 vCPUs (AMD EPYC, AMD EPYC 9755).", "HSE06 single points in our DFT code, from r²SCAN+rVV10's states, 2 runs (87 to 93 atoms): 68 to 86 s each on one H100.", "basin hopping on the learned potentials PET-MAD-XS and PET-MAD-S (1.6), 2 runs (93 atoms): 1,000 to 1,192 s each on 16 vCPUs (AMD EPYC).", "random changes to structures, with no calculation: 7 s on 4 vCPUs (AMD EPYC).", "relaxations with a learned potential, and not DFT, 3 runs (93 atoms): 1 to 15 s each on one shared H100.", "r²SCAN+rVV10 relaxations of a coverage's candidates in our DFT code, with other functionals' single points, 2 runs (93 atoms): 740 to 3,152 s each on 16 vCPUs (AMD EPYC, Intel Xeon 6975P-C).", "a look for atoms to remove, on the learned potential PET-MAD-S (1.6): 77 s on 16 vCPUs (Intel Xeon)."]}